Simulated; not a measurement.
{"formula": "Hg3ZnSe4", "space_group": "I-42m", "property": "electric field gradients and quadrupole couplings", "method": {"name": "r²SCAN+rVV10", "program": "dft", "known_error": "These runs use's own PAW data, which differ from the ground state's."}, "notes": ["The gradients are for atoms at rest. Vzz is the tensor's principal value of largest size. A coupling is the size of eQVzz/h, for the isotope's tabulated quadrupole moment Q (Stone, IAEA, INDC(NDS)-0833, 2021). A site's number counts its element's sites in the structure's order.", "Spin–orbit coupling is left out, which can move the gradients at and beside Hg. In our tests it moved some heavy elements' by next to nothing, and Bi's in Bi₂Se₃ by over half."], "caution": "Some of these results are doubtful; see the notes after them.", "values": {"sites": {"Hg1": {"Vzz_1e21_V_per_m2": 7.4, "asymmetry": 0.0, "Vzz_axis": "along c", "isotope": "201Hg", "quadrupole_coupling_size_MHz": 69.2, "highest_NQR_line_MHz": 34.6}, "Hg2": {"Vzz_1e21_V_per_m2": -3.07, "asymmetry": 0.0, "Vzz_axis": "along c", "isotope": "201Hg", "quadrupole_coupling_size_MHz": 28.8, "highest_NQR_line_MHz": 14.4}, "Zn": {"Vzz_1e21_V_per_m2": 0.0}, "Se": {"Vzz_1e21_V_per_m2": -2.88, "asymmetry": 0.26}}}, "structure": {"cell": {"a": 6.017, "c": 12.002}, "sites": [["Hg", "2a", 0, 0, 0], ["Hg", "4d", 0, 0.5, 0.25], ["Zn", "2b", 0, 0, 0.5], ["Se", "8i", 0.2345, 0.2345, 0.3819]], "relaxed_in": "r²SCAN+rVV10", "starting_structure": "a calculated one from the Alexandria database"}, "ground_state": {"method": "r²SCAN+rVV10", "program": "dft", "energy_above_hull_meV_per_atom": 24, "magnetic_order": "none"}, "notes_on_the_results": {"notes": ["At Zn, Vzz is under 0.005 in size, and is counted as zero.", "At Se, a coarser mesh of k-points may change the gradient by up to a quarter, or by 0.04 × 10²¹ V/m² where it is small.", "We haven't compared a gradient at Hg1 and Hg2 with measurement, so the known error doesn't cover it.", "The remaining notes are on the crystal's structure and ground state.", "The ground state's bands, in r²SCAN+rVV10, touch or overlap only slightly, and that functional can close a real gap."]}, "run_times": {"this_property": ["r²SCAN+rVV10 single point with electric field gradients (8 atoms, 2,025 k-points): 64 s on 4 vCPUs (Intel Xeon).", "r²SCAN+rVV10 single point with electric field gradients on a coarser k-mesh as a check (8 atoms, 864 k-points): 34 s on 4 vCPUs (Intel Xeon).", "Together these used 6.5 vCPU-minutes."]}}